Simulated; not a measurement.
{"formula": "MgBeSn2P4", "space_group": "I-4", "property": "point defect", "of": {"defect": "O on P's site"}, "method": {"name": "HSE06 supercell at one k-point, with the atoms held where r²SCAN left them after a search in PBEsol, and corrected for its size", "program": "VASP 6.6.1, with our DFT code for the band gap and the permittivities, and pydefect 0.10.1 for the correction", "known_error": "Twenty donors' levels were 0.13 eV from measured ones on average, but the eight deeper than 0.1 eV were 0.3 off and the worst 1.2."}, "notes": ["Charges from +1 to −1 were calculated, in a supercell of 48 atoms whose images lie 10.5 Å apart. There, at one mean-value k-point, away from Γ, VASP relaxed nine defect structures with PBEsol, and then, with r²SCAN, the best at each charge that the defect held. A relaxation stops, often at its first step in the second functional, once it is predicted to gain under 4 meV more in the first or 8 meV in the second, and that gain is counted. One that runs out of steps may have up to 50 meV left. The size correction (after Kumagai and Oba) uses a static permittivity of 11.4 to 11.7 by axis.", "Only the nearest neighbours are listed, so longer bonds may be left out.", "The remaining notes are on the crystal's structure and ground state.", "The gap in r²SCAN is typically 20 to 30% too narrow, by our tests."], "values": {"host_band_gap_eV": 1.88, "stable_charges": [1, 0, -1], "transition_levels": [{"charges": "+1/0", "above_valence_band_eV": 0.62, "below_conduction_band_eV": 1.26}, {"charges": "0/-1", "above_valence_band_eV": 0.91, "below_conduction_band_eV": 0.97}]}, "structure": {"cell": {"a": 5.613, "c": 11.34}, "sites": [["Mg", "2a", 0, 0, 0], ["Be", "2c", 0, 0.5, 0.25], ["Sn", "2b", 0, 0, 0.5], ["Sn", "2d", 0, 0.5, 0.75], ["P", "8g", 0.2251, 0.2739, 0.1346]], "relaxed_in": "r²SCAN", "starting_structure": "a calculated one from the Open Quantum Materials Database"}, "ground_state": {"method": "r²SCAN", "program": "our DFT code", "energy_above_hull_meV_per_atom": 30, "magnetic_order": "none"}, "notes_on_the_results": {"notes": ["VASP then ran HSE06 on three of the defect's structures and on the perfect cell, with the atoms held. Those are the states that were stable in r²SCAN or might become so, and the hybrid hasn't tested any other charge. The valence-band top is the perfect cell's highest level, moved by r²SCAN's step from its k-point to the true top, and the gap of 1.9 eV is HSE06's by our DFT code. These values leave out spin–orbit coupling, which narrows the ground state's gap by 0.02 eV.", "As the Fermi level rises through the gap, the defect's charge goes from +1 to 0, then −1. (+1/0) lies 0.62 eV above the valence-band top and 1.26 eV below the conduction-band bottom. (0/−1) lies 0.91 eV above the valence-band top and 0.97 eV below the conduction-band bottom.", "Counting from the valence-band top, the study from r²SCAN's energies, in the same gap, has (+1/0) at 0.53 eV; (0/−1) at 0.88 eV.", "At a charge of +1, it has 1 Be at 1.63 Å, 1 Mg at 2.03 Å and 1 Sn at 2.13 Å, where P had 1 Be at 2.22 Å, 1 Mg at 2.51 Å and 2 Sn at 2.51 to 2.54 Å (of which 1 Sn is now 3.50 Å away), and lies 0.5 Å off the site. At a charge of 0, with one unpaired electron and 51% of the atoms' spin on one Sn, it has 1 Be at 1.62 Å, 1 Mg at 2.03 Å and 1 Sn at 2.12 Å, where P had 1 Be at 2.22 Å, 1 Mg at 2.51 Å and 2 Sn at 2.51 to 2.54 Å (of which 1 Sn is now 3.25 Å away), and lies 0.6 Å off the site. At a charge of −1, it has 1 Be at 1.60 Å, 1 Mg at 2.02 Å and 1 Sn at 2.10 Å, where P had 1 Be at 2.22 Å, 1 Mg at 2.51 Å and 2 Sn at 2.51 to 2.54 Å (of which 1 Sn is now 3.17 Å away), and lies 0.8 Å off the site."]}, "run_times": {"this_property": ["Our DFT code, r²SCAN single point (8 atoms, 4×4×4 k-mesh): 4 s on 4 vCPUs (AMD EPYC).", "Our DFT code, HSE06 single point with band energies (8 atoms, 75 k-points, bands at 3 k-points): 85 s on 16 vCPUs (Intel Xeon).", "Our DFT code, r²SCAN single point with band energies (8 atoms, 5×5×5 k-mesh, bands at 4 k-points): 6 s on 4 vCPUs (Intel Xeon 6975P-C).", "Our DFT code, r²SCAN DFPT Γ-point phonons, permittivity and Born charges with their ground state (8 atoms, 75 k-points, further k-points of its own for the field's response): 62 s on 4 vCPUs (Intel Xeon Platinum 8488C).", "pydefect, finite-size charge corrections, 10 runs: 2 to 3 s each on 4 vCPUs (Intel Xeon), summing to 21 s.", "Its runs, timed or not, include those on the perfect crystal, and the semilocal search for the defect's structures."]}}